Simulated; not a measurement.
{"formula": "CsNp2Cl6", "space_group": "C2/m", "property": "effective masses", "method": {"name": "r²SCAN+rVV10 without spin–orbit coupling or phonons, as the bare bands' conductivity masses, averaged over each edge's carriers at 300 K", "program": "The DFT code and BoltzTraP2 26.3.1"}, "notes": ["A carrier's mass is the harmonic mean over directions.", "The distance to the next band is the least at one k-point, among the states within 0.1 eV of the edge.", "A density-of-states mass is that of one band with both spins which would hold as many carriers.", "The moments are held in their order, which a real crystal may have lost at 300 K. Another order, even of nearly the same energy, can halve or double a heavy mass.", "Values are capped at 50 mₑ. A heavier mass is only rough, and the interpolation's noise can make it far too light.", "In reality an actinide's 5f bands are much changed by spin–orbit coupling and by correlation, which are left out, so the figures for any edge that is made of them are only a rough guide.", "Coordinates of k are in the reciprocal axes of the conventional cell.", "The remaining notes are on the crystal's structure and ground state.", "A partly filled 5f shell has several states in r²SCAN, and a calculation can end in one that is up to 0.1 eV per atom above the lowest, with another gap and another ranking of the magnetic orders. An order of the 5f electrons can distort a crystal far more here than it really does: in our tests it strained a cubic one by 3.5%.", "The ground state's moments on neptunium are the spins alone, without the orbital moments that spin–orbit coupling brings. The real moments on neptunium, and their order, may be quite different, or they may vanish.", "r²SCAN puts the filled 5f levels of neptunium too high and the empty ones too low, so the real gap may be much wider than r²SCAN's, as it was by 1.5 to 2 eV in our tests of three dioxides.", "The ground state's two gaps alone don't show whether spin–orbit coupling has inverted the bands.", "r²SCAN+rVV10 can choose the wrong magnetic order, or give one to a crystal that really has none."], "caution": "Some of these results are doubtful; see the notes after them.", "values": {"electron_mass_mₑ": 23, "electron_masses_by_direction_mₑ": {"along a": 8.8, "along b": "over 50", "normal to the ab plane": "over 50"}, "electron_density_of_states_mass_mₑ": 11, "effective_density_of_conduction_states_at_300_K_per_cm3": 8.8e+20, "conduction_bottom_at": "zone-boundary point k = (0.5, 0.5, 0)", "distance_to_the_next_conduction_band_of_its_spin_eV": 0.19, "distance_to_the_conduction_bottom_of_the_other_spin_eV": 0.86, "hole_mass_mₑ": 5.6, "hole_masses_by_direction_mₑ": {"along b": 3.7, "at 9° from [10−1]": 4.5, "at 7° from [101]": 22}, "hole_density_of_states_mass_mₑ": 3.5, "effective_density_of_valence_states_at_300_K_per_cm3": 1.6e+20, "valence_top_at": "zone-boundary point k = (0, 0, 0.5)", "distance_to_the_next_valence_band_of_its_spin_eV": 0.85, "distance_to_the_valence_top_of_the_other_spin_eV": "over 3"}, "structure": {"cell": {"a": 7.418, "b": 11.839, "c": 7.685, "beta": 91.91}, "sites": [["Cs", "2a", 0, 0, 0], ["Np", "4h", 0, 0.3432, 0.5], ["Cl", "4i", 0.3398, 0, 0.7122], ["Cl", "8j", 0.1929, 0.1902, 0.2894]], "relaxed_in": "r²SCAN+rVV10", "starting_structure": "a guess, made by putting other elements into a known structure and scaling its cell"}, "ground_state": {"method": "r²SCAN+rVV10", "program": "dft", "energy_above_hull_meV_per_atom": 135, "magnetic_order": "ferromagnetic", "kind_of_order_is_decided_in_this_method": false}, "notes_on_the_results": {"notes": ["Electrons, whose edge lies at the zone-boundary point k = (0.5, 0.5, 0): 8.85 mₑ along a, 81 along b and 160 normal to the ab plane, with a harmonic mean of 22.8. Their density-of-states mass, that of one band with both spins which would hold as many carriers as all their valleys do, is 10.7 mₑ. At the edge's own wavevector, the next band of its spin lies 0.32 eV higher. Among the states within 0.1 eV of the edge, that vertical distance falls to about 0.19 eV. The other spin's edge lies about 0.86 eV higher.", "Holes, whose edge lies at the zone-boundary point k = (0, 0, 0.5): 3.72 mₑ along b, 4.49 at 9° from [10−1] and 22.3 at 7° from [101], with a harmonic mean of 5.59. Their density-of-states mass, that of one band with both spins which would hold as many carriers as all their valleys do, is 3.51 mₑ. At the edge's own wavevector, the next band of its spin lies 0.95 eV lower. Among the states within 0.1 eV of the edge, that vertical distance falls to about 0.85 eV. The other spin's edge lies about 4.80 eV lower.", "The gap of these bands, 0.45 eV, is well under HSE06's, 1.30, so their edges may be other states than the real ones, or have other shapes.", "The remaining notes are on the crystal's structure and ground state.", "The crystal's relaxation began in space group P-31m with 9 atoms in the primitive cell, and didn't keep that symmetry.", "The magnetic order is undecided, since the lowest states are too close to rank with confidence."], "on_the_method": {"known_error": "We have no test on magnets or on bands as narrow as its electrons' and holes', whose masses depend strongly on the functional, and whose real carriers often hop as small polarons."}}, "run_times": {"this_property": ["r²SCAN+rVV10 single point with band energies, 4 runs (9 atoms, 256 k-points, spin-polarised): from 2.1 min (bands at 55 k-points) to 4.1 min (bands at 271 k-points) on 16 vCPUs (Intel Xeon), summing to 13 min.", "BoltzTraP2, band interpolation and Boltzmann transport (9 atoms, 6 bands, 286 irreducible k-points): 3 s on 4 vCPUs (Intel Xeon).", "Together these used 3.6 vCPU-hours."]}}